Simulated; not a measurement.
{"formula": "Ba2MgBiSb", "space_group": "Cmc2_1", "property": "point defect", "of": {"defect": "C on Bi's site"}, "method": {"name": "r²SCAN+rVV10 supercell at one k-point, searched from several starting structures in PBEsol, corrected for its size, and set against HSE06's band edges", "program": "VASP 6.6.1, with our DFT code for the band edges and the permittivity, and pydefect 0.10.1 for the correction", "known_error": "Twenty-four acceptors' levels were 0.26 eV from measured ones on average, and mostly too deep; formation energies were 0.5 eV off for Schottky and Frenkel pairs, nearly all in halides, and a like calculation of neutral oxygen vacancies was 0.8 eV off."}, "notes": ["Charges from +1 to −1 were calculated, in a supercell of 50 atoms whose images lie 12.8 Å apart. There, at one mean-value k-point, away from Γ, VASP relaxed eleven defect structures with PBEsol, and then, with r²SCAN+rVV10, the best at each charge that the defect held. A relaxation stops, often at its first step in the second functional, once it is predicted to gain under 4 meV more in the first or 8 meV in the second, and that gain is counted. One that runs out of steps may have up to 50 meV left. The size correction (after Kumagai and Oba) uses a static permittivity of 15.3 to 15.9 by axis.", "Only the nearest neighbours are listed, so longer bonds may be left out.", "The remaining notes are on the crystal's structure and ground state.", "The ground state's two gaps alone don't show whether spin–orbit coupling has inverted the bands.", "Without spin–orbit coupling, the gap in r²SCAN+rVV10 of a compound of Pb, Bi or Po can be far wider than the real one, as it is in PbTe and Bi₂Te₃.", "With spin–orbit coupling a gap in r²SCAN+rVV10 is usually too narrow, unless the bands are inverted, so it needn't be nearer the real one than the gap without."], "caution": "Some of these results are doubtful; see the notes after them.", "structure": {"cell": {"a": 4.957, "b": 18.597, "c": 8.423}, "sites": [["Ba", "4a", 0, 0.033, 0], ["Ba", "4a", 0, 0.2022, 0.3171], ["Mg", "4a", 0, 0.4085, 0.145], ["Bi", "4a", 0, 0.1693, 0.7258], ["Sb", "4a", 0, 0.44, 0.7946]], "relaxed_in": "r²SCAN+rVV10", "starting_structure": "a calculated one from the Open Quantum Materials Database"}, "values": {"host_band_gap_eV": 1.19, "stable_charges": [0, -1], "transition_levels": [{"charges": "0/-1", "above_valence_band_eV": 0.65, "below_conduction_band_eV": 0.55}], "formation_energy_with_fermi_level_at_valence_band_top_eV": {"+1": 2.86, "0": 2.83, "-1": 3.47}, "formation_energy_with_fermi_level_in_mid_gap_eV": 2.83, "growth_for_these_energies": {"favours_the_defect": "most", "chemical_potentials_from_elements_at_0_K_eV": {"C": -0.06, "Bi": -1.79}, "in_equilibrium_with": ["the phases into which the crystal would decompose, in its place", "elemental Mg", "solid Ba₂MgBi₂ (structure by analogy)", "solid Ba₅Bi₃ from the Materials Project", "solid BaC₆ from the Materials Project"]}, "unpaired_electrons": {"0": 1, "-1": 0}, "capture_of_a_carrier": {"charge_before": -1, "captures": "hole", "zero_phonon_line_eV": 0.65, "relaxation_energy_eV": 0.47, "mean_phonon_energy_meV": 16, "huang_rhys_factor": 30.1, "classical_barrier_to_nonradiative_capture_eV": 0.02, "emission_peak_if_radiative_eV": null, "emission_width_at_300_K_eV": null}}, "ground_state": {"method": "r²SCAN+rVV10", "program": "our DFT code", "energy_above_hull_meV_per_atom": 5, "magnetic_order": "none"}, "notes_on_the_results": {"notes": ["Aligned by the mean electrostatic potential, HSE06's valence-band top lies 0.17 eV below r²SCAN+rVV10's, and its conduction-band bottom 0.10 eV above r²SCAN+rVV10's, whose gap is 0.92 eV with the supercell's settings. These values leave out spin–orbit coupling, which narrows the ground state's gap by 0.30 eV. Unless it is said below, a deep level stays put while those edges move, so its depth changes by that edge's shift.", "No positive state was found to be stable in the gap (though the crossing (+1/0) lies only 0.03 eV inside the valence band).", "At a charge of −1, it has 2 Mg at 2.29 Å and 4 Ba at 2.99 to 3.23 Å, where Bi had 2 Mg at 2.95 Å and 4 Ba at 3.43 to 3.53 Å. At a charge of 0, with one unpaired electron and 71% of the atoms' spin on one C, it has 2 Mg at 2.25 Å and 2 Ba at 2.82 Å, where Bi had 2 Mg at 2.95 Å and 4 Ba at 3.43 to 3.53 Å (of which 2 Ba are now 4.29 Å away), and lies 1.0 Å off the site.", "These energies put the crystal 5 meV per atom above its competing phases of other formulas, which is within the functional's error, so it is taken as level with them, which narrows the chemical potentials' range or fixes them.", "At a charge of −1 the defect can capture a hole from the valence-band top, which frees 0.65 eV. The atoms then move, by 10.6 amu^½ Å in mass-weighted distance, and give 0.47 eV to phonons, so the emission peaks at 0.18 eV. Of that relaxation, 0.07 eV is the correction for the cell's size, mostly for the ions' polarisation beyond it. The motion and its forces are only those within the cell. By the forces that set off that motion, the phonons' mean energy is 16 meV, and so the Huang–Rhys factor is 30. That makes the band 0.20 eV wide at half its height in the cold, and 0.37 eV at 300 K. The two states' parabolas cross 0.02 eV up, which is the classical barrier to capture without light. Any error in HSE06's gap passes into these energies. Stiff modes rule the phonons' mean energy, so the Huang–Rhys factor is a lower bound. By these energies so much of what the capture frees goes to phonons that it would hardly give light, so its peak and width are only for information. In our tests in GaN, this method's emission peaks were 0.15 to 0.9 eV too low.", "Another form of this crystal is 1 meV per atom lower, so this one may be unstable to a distortion that this supercell can't hold."]}, "run_times": {"this_property": ["Our DFT code, r²SCAN single point, 2 runs (10 atoms): 15 s (24 k-points) and 37 s (144 k-points) on 4 vCPUs (AMD EPYC).", "Our DFT code, r²SCAN single point with band energies, 2 runs (10 atoms, 24 k-points): 18 s (bands at 9 k-points) and 37 s (bands at 47 k-points) on 4 vCPUs (AMD EPYC).", "Our DFT code, HSE06 single point with band energies (10 atoms, 48 k-points, bands at 2 k-points): 1.8 min on 32 vCPUs (AMD EPYC).", "Our DFT code, r²SCAN single point with band energies (10 atoms, 48 k-points, bands at 4 k-points): 18 s on 4 vCPUs (AMD EPYC).", "Our DFT code, r²SCAN DFPT Γ-point phonons, permittivity and Born charges with their ground state (10 atoms, 60 k-points, 225-point k-mesh for the density and further k-points of its own for the field's response): 2.5 min on 16 vCPUs (AMD EPYC).", "pydefect, finite-size charge corrections, 15 runs: 2 to 3 s each on 4 vCPUs (AMD EPYC), summing to 33 s.", "Its runs, timed or not, include those on the perfect crystal, and any on an element, but not those behind its hull of competing phases."]}}